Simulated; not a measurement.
{"formula": "KTl3Pu2Se6", "space_group": "C2/m", "property": "magnetic ground state among collinear orders", "method": {"name": "r²SCAN+rVV10", "program": "dft", "known_error": "On compounds of Ce, Yb and the actinides in our tests, it told rightly whether a magnet has a net moment or is an antiferromagnet in 29 of 41, and gave moments to 30 of 43 that have no magnetic order."}, "notes": ["The moments are spins alone, and a site's is that within a sphere whose radius is about 0.4 of its atom's shortest bond.", "A label such as Se1 counts that element's sites, in the structure's order.", "The values with spin–orbit coupling rest on a further run, with no atom moved and the spins started along c. All the others leave it out. A small change in an actinide's spin doesn't show that the coupling matters little.", "A partly filled 5f shell has several states in r²SCAN, and a calculation can end in one that is up to 0.1 eV per atom above the lowest, with another gap and another ranking of the magnetic orders.", "The moments on plutonium are the spins alone, without the orbital moment, which opposes the spin and is usually as large or larger. The real moments on plutonium, and their order, may be quite different, or they may vanish. With five 5f electrons plutonium's real moment is about 1 μB at most, and with six it is zero, so a larger spin here doesn't mean a larger real moment.", "r²SCAN puts the filled 5f levels of plutonium too high and the empty ones too low, so the real gap may be much wider than r²SCAN's."], "caution": "Some of these results are doubtful; see the notes after them.", "values": {"magnetic_order": "antiferromagnetic", "kind_of_order_is_decided_in_this_method": true, "net_moment_μB_per_formula_unit": 0.0, "site_moments_μB": {"Pu": [4.32, -4.32], "Se1": [0.08, -0.08], "Se2": [0.12, -0.12], "Se3": [0.14, -0.14]}, "with_spin_orbit": {"sizes_of_spin_moments_μB": {"Pu": 4.09}}, "without_it_on_the_same_k_points": {"sizes_of_spin_moments_μB": {"Pu": 4.32}}, "list_of_orders": [{"order": "the ground state's order (spins opposed in none of the Pu–Pu pairs at 4.28 Å, all at 7.66 Å and none at 7.75 Å)", "energy_meV_per_magnetic_atom": -12.6}, {"order": "spins opposed in none of the Pu–Pu pairs at 4.28 Å, none at 7.66 Å and all at 7.75 Å", "energy_meV_per_magnetic_atom": -12.2}, {"order": "spins opposed in 3/4 of the Pu–Pu pairs at 4.28 Å, half at 7.66 Å and none at 7.75 Å", "energy_meV_per_magnetic_atom": -4.4}, {"order": "spins opposed in none of the Pu–Pu pairs at 4.28 Å, all at 7.66 Å and all at 7.75 Å", "energy_meV_per_magnetic_atom": -2.5}, {"order": "parallel spins", "energy_meV_per_magnetic_atom": 0}]}, "structure": {"cell": {"a": 19.442, "b": 4.275, "c": 8.978, "beta": 104.54}, "sites": [["K", "2a", 0, 0, 0], ["Tl", "2c", 0, 0, 0.5], ["Tl", "4i", 0.3429, 0, 0.1704], ["Pu", "4i", 0.3284, 0, 0.6687], ["Se", "4i", 0.1769, 0, 0.1229], ["Se", "4i", 0.1758, 0, 0.5547], ["Se", "4i", 0.4716, 0, 0.7248]], "relaxed_in": "r²SCAN+rVV10", "starting_structure": "a calculated one from the Alexandria database"}, "ground_state": {"method": "r²SCAN+rVV10", "program": "dft", "energy_above_hull_meV_per_atom": 49}, "notes_on_the_results": {"notes": ["By their coarse meshes of k-points, the list's energies can be several meV off.", "Spins are parallel out to 7.41 Å, and opposed in all of the Pu–Pu pairs at 7.64 Å and in none at 7.74 Å.", "This is the lowest state found from ten collinear starts. The list's distances and energies, per Pu, are from rougher runs with fewer k-points, on the structure relaxed from parallel spins. With the two compared states relaxed and with the full k-points, this state lies 14.3 meV per Pu below parallel spins. The list leaves out further states, from −0.9 up.", "The ground state's band edges weren't searched for again with spin–orbit coupling, so its gap with that may be too wide."]}}